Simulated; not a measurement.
{"formula": "LaWN3", "space_group": "R3m", "property": "effective masses", "method": {"name": "r²SCAN without spin–orbit coupling or phonons, as the bare bands' conductivity masses, averaged over each edge's carriers at 300 K", "program": "The DFT code and BoltzTraP2 26.3.1", "known_error": "In our tests against HSE06 with spin–orbit coupling, r²SCAN's mean masses were 8% off for the electrons of 12 semiconductors and 13% off for the holes of nine, which were mostly too light."}, "notes": ["A carrier's mass is the harmonic mean over directions.", "The distance to the next band is the least at one k-point, among the states within 0.1 eV of the edge.", "Spin–orbit coupling on its heavy atoms can change the masses markedly.", "Coordinates of k are in the reciprocal axes of the conventional cell.", "The remaining notes are on the crystal's structure and ground state.", "With spin–orbit coupling a gap in r²SCAN is usually too narrow, so it needn't be nearer the real one than the gap without."], "caution": "The crystal's structure or ground state is in some doubt; see the notes after the results.", "values": {"electron_mass_mₑ": 0.57, "electron_masses_by_direction_mₑ": {"in the ab plane": 0.54, "along c": 0.63}, "electron_density_of_states_mass_mₑ": 2.1, "effective_density_of_conduction_states_at_300_K_per_cm3": 7.4e+19, "conduction_bottom_at": "near k = (0.2, 0, 0.06)", "distance_to_the_next_conduction_band_eV": 0.24, "hole_mass_mₑ": 0.79, "hole_masses_by_direction_mₑ": {"in the ab plane": 0.64, "along c": 1.5}, "hole_density_of_states_mass_mₑ": 0.8, "effective_density_of_valence_states_at_300_K_per_cm3": 1.8e+19, "valence_top_at": "zone-boundary point k = (0, 0, 1.5)", "distance_to_the_next_valence_band_eV": 0.25}, "structure": {"cell": {"a": 5.669, "c": 7.03}, "sites": [["La", "3a", 0, 0, 0], ["W", "3a", 0, 0, 0.4986], ["N", "9b", 0.1644, 0.8356, 0.2882]], "relaxed_in": "r²SCAN", "starting_structure": "a calculated one from the Materials Project"}, "ground_state": {"method": "r²SCAN", "program": "dft", "energy_above_hull_meV_per_atom": 17, "magnetic_order": "none"}, "notes_on_the_results": {"notes": ["The remaining notes are on the crystal's structure and ground state.", "The crystal lies 17 meV per atom above another structure of this formula, one from the Materials Project in space group R3c.", "At its size, the gap in r²SCAN is typically 20 to 40% too narrow, by our tests, and can be under half the real one."]}, "run_times": {"this_property": ["r²SCAN single point with band energies, 6 runs (5 atoms, 128 k-points): from 6 s (bands at 1 k-point) to 13 s (bands at 281 k-points) on 4 vCPUs (AMD EPYC), summing to 55 s.", "BoltzTraP2, band interpolation and Boltzmann transport (5 atoms, 5 bands, 584 irreducible k-points): 7 s on 4 vCPUs (AMD EPYC).", "Together these used 4.1 vCPU-minutes."]}}